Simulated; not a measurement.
{"formula": "ScAuZn", "space_group": "P-62m", "property": "electric field gradients and quadrupole couplings", "method": {"name": "r²SCAN", "program": "dft", "known_error": "These runs use's own PAW data, which differ from the ground state's."}, "notes": ["The gradients are for atoms at rest. Vzz is the tensor's principal value of largest size. A coupling is the size of eQVzz/h, for the isotope's tabulated quadrupole moment Q (Stone, IAEA, INDC(NDS)-0833, 2021). A site's number counts its element's sites in the structure's order.", "Spin–orbit coupling is left out, which can move the gradients at and beside Au. In our tests it moved some heavy elements' by next to nothing, and Bi's in Bi₂Se₃ by over half."], "caution": "Some of these results are doubtful; see the notes after them.", "values": {"sites": {"Sc": {"Vzz_1e21_V_per_m2": 1.37, "asymmetry": 0.83, "isotope": "45Sc", "quadrupole_coupling_size_MHz": 7.28, "highest_NQR_line_MHz": 1.45}, "Au1": {"Vzz_1e21_V_per_m2": 11.7, "asymmetry": 0.0, "Vzz_axis": "along c", "isotope": "197Au", "quadrupole_coupling_size_MHz": 155, "highest_NQR_line_MHz": 77.4}, "Au2": {"Vzz_1e21_V_per_m2": 31.2, "asymmetry": 0.0, "Vzz_axis": "along c", "isotope": "197Au", "quadrupole_coupling_size_MHz": 413, "highest_NQR_line_MHz": 206}, "Zn": {"Vzz_1e21_V_per_m2": 2.09, "asymmetry": 0.99, "isotope": "67Zn", "quadrupole_coupling_size_MHz": 6.16, "highest_NQR_line_MHz": 1.63}}}, "structure": {"cell": {"a": 7.301, "c": 3.519}, "sites": [["Sc", "3f", 0.3987, 0, 0], ["Au", "1a", 0, 0, 0], ["Au", "2d", "1/3", "2/3", 0.5], ["Zn", "3g", 0.7294, 0, 0.5]], "relaxed_in": "r²SCAN", "starting_structure": "a calculated one from the Open Quantum Materials Database"}, "ground_state": {"method": "r²SCAN", "program": "dft", "energy_above_hull_meV_per_atom": 0, "magnetic_order": "none"}, "notes_on_the_results": {"notes": ["By Löwdin's projections in the DFT code, Au1's d orbitals hold 9.70 electrons, and dxy + dx²−y² − (dxz + dyz)/2 − dz² is −0.03, with z along the axis of Vzz; Au2's d orbitals hold 9.59 electrons, and dxy + dx²−y² − (dxz + dyz)/2 − dz² is −0.01, with z along the axis of Vzz. These counts move charge from anions to cations, so they compare only between sites with like neighbours, and to about 0.03 electron. A positive imbalance makes Vzz more positive, but uneven p orbitals, which aren't counted, often outweigh it.", "The gradient at Au1 and Au2 is less sure than the known error says. Those of linear gold(I) were 11 to 38% too small, and those of square-planar gold(III) up to 1.9 mm/s off, most of all where the measured one is near zero.", "At Sc and Zn, a coarser mesh of k-points may change the gradient by up to a quarter, or by 0.04 × 10²¹ V/m² where it is small.", "Where the asymmetry is near 1, Vzz's sign and axis say little.", "The remaining notes are on the crystal's structure and ground state.", "Spin–orbit coupling takes the ground state's density of states at the Fermi level from 0.78 to 0.62 per eV per atom. So large a change may come from a sharp peak, and is then unreliable."]}, "run_times": {"this_property": ["r²SCAN single point with electric field gradients (9 atoms, 2,783 k-points): 2.0 min on 4 vCPUs (Intel Xeon).", "r²SCAN single point with electric field gradients on a coarser k-mesh as a check (9 atoms, 1,458 k-points): 38 s on 4 vCPUs (Intel Xeon).", "r²SCAN single point (9 atoms, 686 k-points): 29 s on 4 vCPUs (AMD EPYC).", "Together these used 13 vCPU-minutes."]}}